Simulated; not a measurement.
{"formula": "Rh2FeSn", "space_group": "I4/mmm", "property": "optical response and colour of a metal", "method": {"name": "r²SCAN", "program": "dft", "known_error": "In our tests on 21 metals, its reflectance near 633 nm missed the measured one by 4 percentage points in the median, but by 19 to 28 in copper, TiN and AuAl₂, and in an earlier test by 38 in VN."}, "notes": ["The spectrum is that of independent particles, without local fields or spin–orbit coupling. The free electrons' damping isn't calculated, but taken as 0.1 eV. The transitions between bands are smeared by 0.1 eV, and their lifetimes, which would smooth peaks and dips, are left out.", "A reflectance is a flat surface's at normal incidence, and the colour is that of its mirror reflection in daylight. They and ε are means over polarisations. The film is free-standing and has that mean ε, and the sunlight is AM1.5G. The sphere is far smaller than the wavelength, and a value for a range is a mean over photon energy. The dip is the lowest clear local minimum from 390 to 750 nm, and its place is only rough.", "These are the figures of the magnetic order that is given, and can change much with that order. The plasma energy and colour can be far off if the moments are false.", "The lowest plasmon is taken as the first energy at which ε₁ rises through zero with an ε₂ under 2, or under 5 if that zero is sharp. The strongest peak of energy loss can lie far higher. Over 8 eV ε₁ often grazes zero, so the plasmon can be many eV wide, and another zero could have counted. Its energy hasn't been tested against measurement.", "The remaining notes are on the crystal's structure and ground state.", "r²SCAN can give a metal moments that are too large, or that the real one lacks, and can choose the wrong order."], "caution": "The crystal's structure or ground state is in some doubt; see the notes after the results.", "structure": {"cell": {"a": 4.134, "c": 6.99}, "sites": [["Rh", "4d", 0, 0.5, 0.25], ["Fe", "2a", 0, 0, 0], ["Sn", "2b", 0, 0, 0.5]], "relaxed_in": "r²SCAN", "starting_structure": "a calculated one from the Materials Project"}, "values": {"unscreened_plasma_energy_of_free_electrons_eV": 5.16, "least_unscreened_plasma_energy_over_polarisations_eV": 4.29, "polarisation_of_plasmon_and_onset": "along c", "lowest_plasmon_eV": 16.28, "interband_onset_eV": null, "reflectance_percent": {"450 nm": 58, "550 nm": 58, "633 nm": 52, "650 nm": 52}, "permittivity_at_633_nm": {"ε1": 10, "ε2": 24}, "dip_in_reflectance": {"wavelength_nm": 720, "reflectance_percent": 49}, "interband_ε2": {"0.5 eV": 17, "0.75 eV": 16, "1 eV": 16, "1.25 eV": 17, "1.5 eV": 22, "2 eV": 25, "3 eV": 15, "5 eV": 6.6}, "colour_CIELAB": {"L*": 80, "a*": -3, "b*": -1, "C*": 3}, "sunlight_absorbed_by_an_opaque_piece_percent": 44, "daylight_through_a_10_nm_film_percent": 16, "width_of_hyperbolic_range_eV": 0.0, "absorption_of_a_small_sphere_in_water_um2_per_um3": {"400 to 700 nm": 12, "700 to 1350 nm": 5.4}, "mean_interband_ε2_from_800_to_2500_nm": 17}, "ground_state": {"method": "r²SCAN", "program": "dft", "energy_above_hull_meV_per_atom": 0, "magnetic_order": "ferromagnetic"}, "notes_on_the_results": {"notes": ["The free electrons' plasma energy is 5.16 eV (4.3 across c and 6.6 along c). The plasmon is given for light polarised along c, where the crystal conducts best. That polarisation's ε₁ first rises through zero at 1.49 eV, but with an ε₂ of 15 that is too damped to count as a plasmon. The lowest zero that is sharp, or has little loss, is the plasmon at 16.28 eV.", "Up to 8 eV, the mean ε₂ of the transitions between bands has a local peak of 28 at 2.2 eV. For light polarised along c, the ε₂ of the transitions between bands is already over 1 at 0.3 eV, the lowest energy that is looked at, so no onset is given. A clear window, in which it stays under 1 just above the plasmon, is looked for only where the plasmon lies under 5 eV.", "At 633 nm, depending on the polarisation, it reflects 54% across c and 49% along c, a contrast of 5 points.", "The absorption of a small sphere of it in water has no strong, clear peak between 0.5 and 5 eV, but rises to 68 μm² per μm³ by 5 eV. The sphere's plasmon needs ε₁ near −3.5 and a small ε₂.", "From 6.53 eV to 7.86 eV, ε₁ is negative for one polarisation and positive for another, and that is the widest of several such stretches. But to count as hyperbolic it has to be larger in size than ε₂ in both, and no such range is 0.05 eV wide. Within that stretch it comes nearest at 6.82 eV, where ε is 1.1 + 6.3i across c and −1.1 + 6.1i along c.", "The remaining notes are on the crystal's structure and ground state.", "Learned potentials relaxed some other structures of this formula and put them higher, and DFT didn't calculate them, so one may still be lower."]}, "run_times": {"this_property": ["r²SCAN single point with independent-particle optics (4 atoms, 3,456 k-points, 34 empty bands, spin-polarised): 7.8 min on 4 vCPUs (AMD EPYC)."]}}